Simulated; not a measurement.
{"formula": "KTeF5", "space_group": "Pbcm", "property": "spin–orbit splittings at the band edges", "method": {"name": "r²SCAN with spin–orbit coupling", "program": "dft", "known_error": "In our tests on 11 semiconductors with no atom heavier than tellurium, r²SCAN's split-off energies were typically 5% under the measured ones (in Carrier and Wei, arXiv:cond-mat/0403409), while its gaps are usually too narrow, and its spin splittings have had only one test against measurement (Sakano et al., arXiv:1205.3005)."}, "notes": ["The bands, and so the gap, were made self-consistent with spin–orbit coupling, with no atom moved.", "The crystal has an inversion, which with time reversal keeps every level twofold, so no band's spins are split.", "Coordinates of k are in the reciprocal axes of the conventional cell.", "The remaining notes are on the crystal's structure and ground state.", "The gap of a halide in r²SCAN is typically 25 to 35% too narrow, by our tests."], "structure": {"cell": {"a": 4.665, "b": 9.184, "c": 11.32}, "sites": [["K", "4c", 0.0071, 0.25, 0], ["Te", "4d", 0.3809, 0.0609, 0.25], ["F", "4d", 0.0968, 0.2089, 0.25], ["F", "8e", 0.1161, 0.512, 0.6268], ["F", "8e", 0.4717, 0.693, 0.1259]], "relaxed_in": "r²SCAN", "starting_structure": "a measured one from the Crystallography Open Database"}, "values": {"r²SCAN_gap_without_the_coupling_eV": 5.95, "r²SCAN_gap_with_the_coupling_eV": 5.86, "valence_top_at": "zone-boundary point k = (0.5, 0, 0)", "conduction_bottom_at": "Γ", "valence_spin_splitting_meV": 0, "valence_spin_splitting_coefficient_α_eV_Å": 0, "conduction_spin_splitting_meV": 0, "conduction_spin_splitting_coefficient_α_eV_Å": 0}, "ground_state": {"method": "r²SCAN", "program": "dft", "energy_above_hull_meV_per_atom": 0, "magnetic_order": "none"}, "notes_on_the_results": {"notes": ["Without the coupling, neither edge is a threefold level that lies clear of the other bands, so no split-off energy is given."]}, "run_times": {"this_property": ["r²SCAN+SOC single point with band energies (28 atoms, 24 k-points, with a search for the band edges over many further k-points): 42 s on 16 vCPUs (AMD EPYC)."]}}